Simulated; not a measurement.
{"formula": "Ca2Pd3O8", "space_group": "C2/m", "property": "spin–orbit splittings at the band edges", "method": {"name": "r²SCAN with spin–orbit coupling", "program": "dft", "known_error": "In our tests on 11 semiconductors with no atom heavier than tellurium, r²SCAN's split-off energies were typically 5% under the measured ones (in Carrier and Wei, arXiv:cond-mat/0403409), while its gaps are usually too narrow, and its spin splittings have had only one test against measurement (Sakano et al., arXiv:1205.3005)."}, "notes": ["The bands, and so the gap, were made self-consistent with spin–orbit coupling, with no atom moved.", "The crystal has an inversion, which with time reversal keeps every level twofold, so no band's spins are split.", "Coordinates of k are in the reciprocal axes of the conventional cell.", "The remaining notes are on the crystal's structure and ground state.", "In our tests on compounds of Rh, Ir, Pd, Pt or Au with oxygen or a halogen, the gap in r²SCAN was typically 30 to 50% narrower than HSE06's, which may itself be too wide."], "values": {"r²SCAN_gap_without_the_coupling_eV": 1.43, "r²SCAN_gap_with_the_coupling_eV": 1.43, "valence_top_at": "near k = (0, 0.67, 0)", "conduction_bottom_at": "near k = (0, 0.39, 0.5)", "valence_spin_splitting_meV": 0, "valence_spin_splitting_coefficient_α_eV_Å": 0, "conduction_spin_splitting_meV": 0, "conduction_spin_splitting_coefficient_α_eV_Å": 0}, "structure": {"cell": {"a": 11.07, "b": 6.129, "c": 5.191, "beta": 109.93}, "sites": [["Ca", "4i", 0.2791, 0, 0.8422], ["Pd", "2a", 0, 0, 0], ["Pd", "4h", 0, 0.2538, 0.5], ["O", "4i", 0.099, 0, 0.4069], ["O", "4i", 0.3964, 0, 0.5549], ["O", "8j", 0.1078, 0.2234, 0.8958]], "relaxed_in": "r²SCAN", "starting_structure": "a calculated one from the Open Quantum Materials Database"}, "ground_state": {"method": "r²SCAN", "program": "dft", "energy_above_hull_meV_per_atom": 5, "magnetic_order": "none"}, "notes_on_the_results": {"notes": ["Without the coupling, neither edge is a threefold level that lies clear of the other bands, so no split-off energy is given.", "The remaining notes are on the crystal's structure and ground state.", "The crystal lies 5 meV per atom above another structure of this formula, one built by analogy with a form of Ca₂Pt₃O₈, in space group R-3m."]}, "run_times": {"this_property": ["r²SCAN+SOC single point with band energies (13 atoms, 60 k-points, with a search for the band edges over many further k-points): 12 s on 16 vCPUs (AMD EPYC)."]}}